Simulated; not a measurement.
{"formula": "WMo4", "space_group": "C2/m", "property": "electric field gradients and quadrupole couplings", "method": {"name": "r²SCAN", "program": "dft", "known_error": "In our tests on 74 crystals, 83 quadrupole couplings of various elements lay typically 10% from the measured ones, and within 25% four times in five, though small ones can be far off."}, "notes": ["Spin–orbit coupling is left out, which can move the gradients at and beside W. In our tests it moved some heavy elements' by next to nothing, and Bi's in Bi₂Se₃ by over half."], "caution": "Some of these results are doubtful; see the notes after them.", "values": {"sites": null}, "structure": {"cell": {"a": 13.011, "b": 4.46, "c": 2.732, "beta": 98.06}, "sites": [["W", "2a", 0, 0, 0], ["Mo", "4i", 0.2, 0, 0.7997], ["Mo", "4i", 0.3999, 0, 0.5979]], "relaxed_in": "r²SCAN", "starting_structure": "a calculated one from the Alexandria database"}, "ground_state": {"method": "r²SCAN", "program": "dft", "energy_above_hull_meV_per_atom": 3, "magnetic_order": "none"}, "notes_on_the_results": {"notes": ["The gradients are for atoms at rest. Vzz is the tensor's principal value of largest size, in 10²¹ V/m², and η its asymmetry. C_Q is the size of eQVzz/h, for ⁹⁵Mo, which has spin 5/2 and Q = −22 mb (Stone, IAEA, INDC(NDS)-0833, 2021). A site's number counts its element's sites in the structure's order. None is given as a value, since a gradient at Mo didn't settle.", "The gradient at Mo1 didn't settle, since its Vzz of about −0.58 changes by 0.21 on a coarser mesh of k-points.", "The gradient at Mo2 didn't settle, since its Vzz of about −0.66 changes by 0.20 on a coarser mesh of k-points.", "Vzz at other sites: W −2.83.", "At another element's site that isn't called unsure, a coarser mesh of k-points may change the gradient by up to a quarter, or by 0.04 × 10²¹ V/m² where it is small."]}, "run_times": {"this_property": ["r²SCAN single point with electric field gradients, 2 runs (5 atoms): 11 s (2,432 k-points) and 14 s (5,400 k-points) on 16 vCPUs (AMD EPYC)."]}}